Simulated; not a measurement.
{"formula": "La3SbTe2", "space_group": "C2/c", "property": "band gap", "method": {"name": "HSE06, without phonons or spin–orbit coupling", "program": "dft", "known_error": "In our tests HSE06 closed several narrow gaps, of up to 0.3 eV, and an optical one of 0.75 eV. A zero can also be false where the real crystal has a lower symmetry."}, "notes": ["The calculation keeps the crystal's symmetry, so it could miss a gap that needs orbitals or charges to order, or atoms to pair."], "structure": {"cell": {"a": 7.944, "b": 13.733, "c": 7.954, "beta": 109.42}, "sites": [["La", "4c", 0.25, 0.25, 0], ["La", "8f", 0.2424, 0.081, 0.4991], ["Sb", "4e", 0, 0.915, 0.25], ["Te", "4e", 0, 0.2517, 0.25], ["Te", "4e", 0, 0.5831, 0.25]], "relaxed_in": "r²SCAN+rVV10", "starting_structure": "a calculated one from the Alexandria database"}, "values": {"band_gap_eV": 0.0, "band_gap_with_spin_orbit_eV": null}, "ground_state": {"method": "r²SCAN+rVV10", "program": "dft", "energy_above_hull_meV_per_atom": 0, "band_gap_eV": 0.0, "band_gap_with_spin_orbit_eV": 0.0, "magnetic_order": "none"}, "notes_on_the_results": {"notes": ["HSE06 with spin–orbit coupling wasn't run, since so plain a metal would have no gap with it either."]}, "run_times": {"this_property": ["HSE06 single point with band energies (12 atoms, 36 k-points, bands at 12 k-points): 34 s on 32 vCPUs (AMD EPYC)."]}}